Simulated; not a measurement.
{"film": "amorphous In–Ga–Zn oxide (In:Ga:Zn = 3:1:2)", "defect": "an oxygen vacancy", "method": "Plane-wave PAW DFT in VASP 6.6.1, with the potentials In_d, Ga_d_GW, Zn, O and H, at 450 eV, in a periodic amorphous cell of about 72 metal atoms, made self-consistent at the one k-point (¼, ¼, ¼). Each run begins with a rough one in PBEsol, which in a charged cell gives a BRMIX warning, as it starts from neutral atoms. Every run is a single point at a structure that r²SCAN relaxed in our DFT code, in a cell that a learned potential had quenched. A defect's structure is a minimum from a search about one site. It needn't be the lowest there, nor its charge the stable one. The cell has one defect for about 100 O, and a uniform background cancels any charge. Its O are matched to the perfect film's by the least movement, which also names any vacant site, and a distance from the defect is from the nearest of that site and its H. The O K edge is the absorption of X-rays by one O's 1s electron, in the dipole approximation, as the mean of three polarisations. The cell is made self-consistent, without spin, with a whole 1s electron or half of one taken from that O and from the cell, in the meta-GGA r²SCAN or LAK. With that density held, the empty levels are found at four special k-points. A line's energy is its level, plus the cost in total energy of the whole hole in the same functional, plus one constant for each method, which puts crystalline ZnO's highest peak at 537.6 eV, the median of seven published spectra, which span 1.1 eV. Lines are Gaussians, 1 eV wide at half height, and there are no vibrations or excitations of a second electron. Everything is for 528 to 548 eV. The edge is where the cross-section first reaches 0.25 Mb, the mean energy is weighted by it, and a peak is a maximum that stands out by 3% of the highest. An initial-state shift is the depth of r²SCAN's 1s level with no hole, less the mean in the perfect cell. For that, the levels of the half of the atoms that lie furthest from the defect are aligned with the perfect cell's. The O is the hydroxyl's, or at a vacancy the one within 4 Å whose level the vacancy changes most, up or down. It's compared with the O at the same site of the perfect film. A film's spectrum would be the mean over all its O. The initial-state shifts aren't corrected for the charged defect's periodic images or background. In, Ga and Zn count as bonded to O within 2.65, 2.35 and 2.5 Å, and to H within 2.45, 2.2 and 2.25, and H to O within 1.3.", "film's_making": "The film is modelled by 7 cubic, periodic and stoichiometric cells of 168 atoms, with no surface and no hydrogen of their own. A learned potential cooled each from a melt, at 10 K/ps from 1,900 to 700 K, at no pressure. 1 more of this film's cells was dropped for beginning to crystallise. r²SCAN relaxed the cells to zero pressure, though a cube keeps a shear stress of about 1 GPa, and aged them: it put a vacancy (neutral, and +2) or a proton at each O, or a hydride beside each metal atom, relaxed, undid that and relaxed again, and kept any form that was over 0.04 eV lower with no O–O or metal–metal bond. A wider search can still find lower ones. A sputtered or ALD film isn't made so, and its structure may differ.", "known_errors": "At three sites in r²SCAN with a whole hole, a 3×3×3 mesh in place of the four k-points changed the cross-section by 1% on average, and moved the edge and peaks by at most 0.1 eV, though a faint peak can come or go. No larger cell was tried, and no second code has repeated a spectrum.", "lab_check": "Six measured peaks of crystalline β-Ga₂O₃, In₂O₃ and Mg(OH)₂ were compared with our nearest ones. On the scale that we had fixed beforehand, from the highest peaks of ZnO and MgO, r²SCAN's with a whole hole were 1.0 eV off on average, or 30% of the peaks' spacing, which misses our bar of 15%. That matched different peaks of MgO, so after seeing the spectra we set the scale here on ZnO alone. On it the miss is 0.5 eV (15%) with a whole hole in either functional, which is no fresh test. Half a hole does as well on the oxides, but gives no separate first peak in the hydroxide. The heights weren't checked, and we found no measured spectrum of a film like these or of a defect.", "series": "O K edges: oxygen vacancies in amorphous In–Ga–Zn oxide (In:Ga:Zn = 3:1:2)", "cell": {"name": "cell 5, site 79", "atoms_with_no_defect": "In36 Ga12 Zn24 O96", "side_Å": 13.01, "film's_density_g/cm³": 6.19}, "charge": "+2", "metals_about_the_vacant_site_in_the_perfect_film": "InZn3", "atoms_within_4_Å_of_the_defect_or_described_below,_by_their_numbers_in_this_cell,_xyz_in_Å": "the vacant site: 0.00 0.00 0.00; Zn 69: 0.25 -1.59 1.50; In 8: -1.72 1.12 1.05; O 159: -0.06 -2.45 -0.41; Zn 65: -0.98 -1.46 -1.79; Zn 61: 1.71 1.42 1.24; O 83: -0.06 1.54 2.24; O 147: 1.87 -0.59 1.99; O 137: -1.77 0.27 -2.21; O 132: 1.18 2.61 -0.22; O 143: -1.50 -1.10 2.20; O 154: -1.81 2.87 -0.08; Zn 62: 3.25 0.10 -1.09; O 139: -3.42 0.26 0.25; Ga 45: -0.28 3.36 -0.98; O 110: 3.02 -1.72 -0.51; O 161: 0.42 -1.76 -3.14; Ga 41: -3.40 -0.20 -1.53; In 11: 1.78 -2.76 -1.81; O 148: 2.51 0.86 -2.69; O 74: 3.62 1.45 0.25; O 153: 1.26 -3.28 1.71; O 88: -3.00 -2.09 -1.53", "O": "atom 159", "is": "the most changed O within 4 Å", "neighbours_(and_how_many_O_each_metal_has)": "Zn at 1.93 Å (4 O), Zn at 2.11 Å (4 O), In at 2.18 Å (5 O), In at 2.33 Å (5 O)", "from_the_defect_Å": 2.49, "in_the_perfect_film": "Zn at 2.02 Å (4 O), In at 2.10 Å (5 O), In at 2.17 Å (5 O), Zn at 2.39 Å (5 O)", "moved_from_there_Å": 0.42, "initial-state_shift_in_r²SCAN_eV": 0.51, "of_which_the_change_from_the_perfect_film_eV": 0.82, "absorption_in_the_perfect_film": {"cross-section_in_Mb_at_every_0.5_eV_from_528_eV": {"r²SCAN, whole hole": "0.00 0.00 0.00 0.01 0.03 0.10 0.27 0.53 0.71 0.73 0.73 0.67 0.67 0.77 0.83 0.77 0.70 0.67 0.65 0.64 0.64 0.59 0.51 0.48 0.47 0.44 0.41 0.42 0.41 0.41 0.43 0.41 0.35 0.33 0.34 0.32 0.31 0.34 0.42 0.45 0.45", "r²SCAN, half a hole": "0.00 0.00 0.01 0.03 0.08 0.17 0.34 0.55 0.67 0.81 0.83 0.72 0.76 0.87 0.90 0.88 0.85 0.83 0.83 0.84 0.81 0.70 0.61 0.60 0.59 0.55 0.52 0.50 0.49 0.52 0.52 0.47 0.42 0.41 0.38 0.34 0.36 0.43 0.48 0.48 0.47", "LAK, whole hole": "0.00 0.00 0.00 0.01 0.04 0.12 0.31 0.57 0.70 0.71 0.71 0.66 0.66 0.77 0.82 0.77 0.69 0.64 0.61 0.60 0.60 0.54 0.47 0.45 0.45 0.43 0.40 0.40 0.40 0.42 0.44 0.40 0.34 0.32 0.32 0.31 0.30 0.35 0.42 0.45 0.45"}, "peaks_in_eV_(and_Mb)": {"r²SCAN, whole hole": "532.8 (0.74), 535.0 (0.83)", "r²SCAN, half a hole": "532.8 (0.85), 535.0 (0.90), 542.8 (0.53)", "LAK, whole hole": "532.8 (0.71), 535.0 (0.82), 542.9 (0.44)"}, "edge_eV": {"r²SCAN, whole hole": 530.95, "r²SCAN, half a hole": 530.77, "LAK, whole hole": 530.88}, "mean_energy_eV": {"r²SCAN, whole hole": 538.25, "r²SCAN, half a hole": 538.3, "LAK, whole hole": 538.21}}, "absorption_with_the_defect": {"cross-section_in_Mb_at_every_0.5_eV_from_528_eV": {"r²SCAN, whole hole": "0.00 0.00 0.00 0.00 0.00 0.03 0.13 0.43 0.76 0.85 0.81 0.84 0.85 0.76 0.80 0.85 0.76 0.65 0.63 0.58 0.52 0.51 0.52 0.54 0.51 0.44 0.37 0.34 0.33 0.32 0.32 0.32 0.33 0.38 0.45 0.48 0.46 0.42 0.42 0.44 0.44", "r²SCAN, half a hole": "0.00 0.00 0.00 0.00 0.02 0.09 0.26 0.51 0.70 0.77 0.88 0.98 0.90 0.87 0.95 1.01 0.96 0.89 0.80 0.68 0.64 0.65 0.68 0.69 0.63 0.52 0.46 0.43 0.39 0.38 0.36 0.35 0.38 0.46 0.53 0.53 0.48 0.48 0.49 0.49 0.48", "LAK, whole hole": "0.00 0.00 0.00 0.00 0.01 0.04 0.18 0.52 0.79 0.82 0.78 0.85 0.85 0.75 0.79 0.82 0.73 0.63 0.59 0.53 0.47 0.47 0.50 0.51 0.48 0.42 0.36 0.34 0.32 0.31 0.32 0.33 0.33 0.38 0.44 0.47 0.44 0.40 0.41 0.44 0.44"}, "peaks_in_eV_(and_Mb)": {"r²SCAN, whole hole": "532.4 (0.85), 533.8 (0.87), 535.4 (0.85), 539.4 (0.54), 545.5 (0.48)", "r²SCAN, half a hole": "533.5 (0.98), 535.5 (1.01), 539.3 (0.70), 545.2 (0.54)", "LAK, whole hole": "532.3 (0.83), 533.7 (0.88), 535.4 (0.82), 539.4 (0.51), 545.5 (0.47)"}, "edge_eV": {"r²SCAN, whole hole": 531.25, "r²SCAN, half a hole": 530.98, "LAK, whole hole": 531.12}, "mean_energy_eV": {"r²SCAN, whole hole": 538.33, "r²SCAN, half a hole": 538.34, "LAK, whole hole": 538.25}}, "change_from_the_perfect_film_eV": {"edge": {"r²SCAN, whole hole": 0.29, "r²SCAN, half a hole": 0.21, "LAK, whole hole": 0.24}, "mean energy": {"r²SCAN, whole hole": 0.08, "r²SCAN, half a hole": 0.04, "LAK, whole hole": 0.04}}, "run_times": ["r²SCAN ground state, with core levels and field gradients, in VASP, 2 runs (167 to 168 atoms): 627 to 706 s each on 16 vCPUs (AMD EPYC).", "r²SCAN single point with a core hole, and its absorption at that density, in VASP, 2 runs (167 to 168 atoms): 1,670 to 2,098 s each on 16 vCPUs (AMD EPYC, Intel Xeon).", "r²SCAN single point with half a core hole, and its absorption at that density, in VASP, 2 runs (167 to 168 atoms): 2,136 to 2,756 s each on 16 vCPUs (AMD EPYC, Intel Xeon).", "LAK single point with a core hole, and its absorption at that density, in VASP, 2 runs (167 to 168 atoms): 1,431 to 7,356 s each on 16 vCPUs (AMD EPYC).", "LAK ground state, with core levels and field gradients, in VASP, 2 runs (167 to 168 atoms): 633 to 725 s each on 16 vCPUs (AMD EPYC, Intel Xeon)."]}